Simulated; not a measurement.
{"formula": "Ba7Fe6S14", "space_group": "C2/c", "property": "a calculation that gave no result", "of": {"calculation": "the spins' linear response", "settings": {"transition": "Néel", "functional": "r2SCAN"}}, "method": {"name": "the spins' linear response, for the crystal as relaxed in r²SCAN+rVV10", "program": "dft"}, "notes": ["The remaining notes are on the crystal's structure and ground state.", "Without a U, the gap in r²SCAN+rVV10 of a compound with moments on an open d shell can be several times too narrow.", "r²SCAN+rVV10 can choose the wrong magnetic order, or give one to a crystal that really has none."], "structure": {"cell": {"a": 25.46, "b": 8.203, "c": 14.877, "beta": 118.49}, "sites": [["Ba", "4e", 0, 0.1757, 0.25], ["Ba", "8f", 0.0093, 0.2872, 0.5755], ["Ba", "8f", 0.1735, 0.0392, 0.233], ["Ba", "8f", 0.1823, 0.4706, 0.8735], ["Fe", "8f", 0.1361, 0.2346, 0.515], ["Fe", "8f", 0.1372, 0.0741, 0.9511], ["Fe", "8f", 0.14, 0.4521, 0.0877], ["S", "8f", 0.0702, 0.0299, 0.4998], ["S", "8f", 0.0758, 0.4455, 0.4247], ["S", "8f", 0.0853, 0.1583, 0.7892], ["S", "8f", 0.0874, 0.3577, 0.1649], ["S", "8f", 0.1933, 0.1394, 0.4468], ["S", "8f", 0.1942, 0.3233, 0.6796], ["S", "8f", 0.1987, 0.2611, 0.0678]], "relaxed_in": "r²SCAN+rVV10", "starting_structure": "a measured one from the Crystallography Open Database"}, "ground_state": {"method": "r²SCAN+rVV10", "program": "dft", "energy_above_hull_meV_per_atom": 0, "magnetic_order": "antiferromagnetic"}, "notes_on_the_results": {"notes": ["The calculation in r²SCAN gave no ordering temperature. Its cell's response is too large for what a run is given here, even on a coarser k-mesh, so there are no values."]}, "run_times": {"this_calculation": ["r²SCAN single point (108 atoms, 8 k-points, spin-polarised, light settings): 82 s on 16 vCPUs (AMD EPYC).", "r²SCAN single point with exchange couplings, out of memory, 2 runs (108 atoms, spin-polarised): 39 s (4 k-points) and 56 s (12 k-points) on 16 vCPUs (AMD EPYC).", "Together these used 47 vCPU-minutes."]}}